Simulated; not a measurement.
{"material": "amorphous SiO₂/largely crystalline HfO₂ with an oxide layer of 50% Ag and 50% V", "family": "dipole layers between amorphous silica and largely crystalline hafnia", "design": {"dopant": "Ag", "codopant": "V", "share": 50}, "added_cations_1e14_per_cm2": {"Ag": 3.63, "V": 3.63}, "method": "Learned potentials made this structure. NEP89 quenched the two films, and PET-MAD relaxed them, and then, with every mass set to 25 u, melted the middle of the stack at 5000 K, held it at 3200 K for 4.5 ps, cooled it to 1400 K in 9 ps and then to 100 K, and relaxed it. r²SCAN at 500 eV (PAW, Γ point, dipole correction) then relaxed it for up to 12 steps, towards 0.12 eV/Å. Atoms tagged 0 stayed where the potentials put them, and those tagged 2 moved as one body. The undoped stacks' and crystalline oxides' values were calculated beforehand in the DFT code, with the same PAW files. A threshold shift is the vacuum step of a blank, which is the same stack with a layer of HfO₂, less this stack's.", "check_against_measurements": "This method missed its check: for six elements, differences between mean shifts were 0.32 V off, where 0.25 was allowed and predicting no change gives 0.44. That supports a large change's direction, and not its size. The other quantities are unchecked. No measured shift was compared for Ag. No measured shift was compared for V.", "limits": "There is no silicon channel, gate metal or fixed charge, and the layer was put at the interface by hand. The potentials have no explicit long-range electrostatics. PET-MAD's energies favour large dipoles more than r²SCAN's do, so it probably exaggerates differences between layers. The slab's free faces can set its gap. The melt's height is fixed by an assumed volume for each oxide, which the added thickness mostly repeats.", "note": "This is one small glass. Its step scatters from glass to glass by 0.6 to 1.2 V, depending on the layer, so only the mean of many is a prediction. A state's shares are as the DFT code divides it among the atoms, and another division would give other shares.", "zero_of_the_shifts": "The blank only adds HfO₂ to HfO₂, which should shift nothing, yet its vacuum step lies 0.26 ± 0.05 V from that of the stack with no layer, for an unknown cause. So the zero of these shifts is unsure by about that much, and those from the blank were mostly more negative than the measured ones.", "threshold_shift_of_all_cells_V": {"mean": -0.588, "standard_error": 0.077, "cells": 123, "mean_from_the_stack_with_no_layer": -0.32}, "r2SCAN": {"vacuum_step_hafnia_less_silica_eV": -0.274, "slab_gap_eV": 1.284, "highest_filled_state_shares": {"O": 0.45, "Si": 0.0, "Hf": 0.01, "V": 0.02, "Ag": 0.52}, "lowest_empty_state_shares": {"O": 0.24, "Si": 0.01, "Hf": 0.01, "V": 0.74, "Ag": 0.0}, "threshold_shift_V": -1.622, "largest_force_left_eV_per_angstrom": 0.109, "dopants": {"Ag": {"effective_coordination_number": 2.83, "oxygen_bond_angstrom": 2.267, "share_of_its_oxygens_on_Si": 0.27, "share_of_its_oxygens_on_Hf": 0.36}, "V": {"effective_coordination_number": 3.72, "oxygen_bond_angstrom": 1.711, "share_of_its_oxygens_on_Si": 0.27, "share_of_its_oxygens_on_Hf": 0.33}}, "Si_O_Si_bridges": 46, "oxygens_on_one_Si": 4, "O_O_bonds": 0}, "structure_from_the_learned_potentials": {"cell_angstrom": [10.5, 10.5, 29.0], "elements": "O O O O Si Si O Si Si Si Si O O Si O O O O Si O O O Si O O O Si Si O Si Si Si Si O O O O Si O O O Si O Si O O O O Si O O O O O O Si Si O Si O O O O O Si O O O O Si O O Hf O O O O O O O O O O O O O O Hf O Hf O Hf O O Hf O O O O O Hf Hf O Hf O O O O O Hf O Hf Hf Hf O Hf O Hf O Hf O O O O O O Hf Hf Hf O Hf O O O Hf Hf Hf O O O O Hf Hf O O V Ag O O Ag V O O Ag O O V Ag O O O O V O", "tags": "11100110101111110100100100100100010101110111101110000011010011101010010111211112112221122211221212112121222222211222121212121112221211212112111211111111111111111111", "positions_angstrom": [[1.131, 3.194, 10.597], [0.222, 6.667, 13.307], [0.76, 4.192, 12.995], [1.158, 9.436, 7.184], [10.282, 9.322, 7.99], [6.748, 5.476, 12.268], [9.842, 0.694, 14.646], [3.871, 9.848, 6.498], [0.472, 2.886, 12.088], [7.702, 5.45, 6.449], [4.262, 0.025, 9.316], [4.202, 6.784, 10.753], [1.17, 5.783, 10.922], [9.205, 7.157, 12.986], [3.855, 8.382, 12.75], [9.331, 2.661, 12.088], [6.388, 6.367, 6.25], [9.93, 10.257, 12.084], [8.786, 3.986, 8.842], [4.925, 8.612, 6.328], [10.224, 4.65, 9.035], [4.45, 1.598, 8.819], [5.206, 7.167, 7.011], [8.076, 9.746, 10.378], [5.641, 7.363, 8.576], [8.546, 9.056, 5.41], [4.068, 6.827, 12.387], [4.771, 2.083, 7.306], [7.656, 3.997, 5.715], [1.142, 4.64, 9.775], [1.164, 9.407, 5.572], [3.706, 4.853, 7.906], [9.131, 0.048, 5.813], [4.864, 4.888, 9.077], [3.899, 6.18, 6.97], [7.987, 3.559, 10.118], [9.299, 10.493, 7.442], [7.819, 2.833, 11.535], [3.594, 10.31, 10.776], [5.424, 6.106, 12.98], [9.624, 7.906, 7.529], [9.511, 9.276, 10.893], [2.787, 6.012, 12.913], [6.714, 10.438, 10.799], [5.831, 10.173, 9.461], [0.422, 7.996, 5.164], [1.211, 9.505, 13.83], [6.673, 5.975, 10.706], [5.397, 6.294, 9.776], [3.931, 3.467, 7.074], [6.352, 2.299, 7.174], [4.395, 0.877, 6.263], [0.125, 0.099, 5.106], [2.744, 9.601, 5.313], [3.786, 0.418, 13.374], [0.276, 0.236, 13.369], [9.46, 7.758, 5.894], [9.314, 7.805, 11.511], [7.792, 2.586, 6.52], [8.871, 6.288, 5.674], [6.82, 3.84, 12.347], [7.936, 2.153, 16.294], [8.149, 5.938, 12.902], [8.246, 1.367, 5.531], [4.249, 9.876, 12.263], [8.867, 2.793, 7.732], [1.058, 1.547, 12.786], [2.251, 5.004, 8.605], [7.91, 5.144, 8.055], [1.261, 5.671, 12.554], [3.472, 9.816, 8.086], [10.488, 9.34, 9.597], [2.165, 2.589, 18.632], [2.121, 9.632, 16.447], [1.678, 9.56, 23.891], [5.001, 2.561, 14.675], [3.345, 3.146, 12.622], [3.422, 2.588, 20.224], [5.95, 6.034, 19.937], [6.92, 6.061, 23.894], [3.419, 9.597, 20.191], [5.966, 2.577, 19.879], [1.992, 7.809, 22.074], [9.735, 9.564, 23.841], [9.732, 6.068, 23.848], [8.657, 2.591, 20.19], [0.715, 2.607, 20.066], [5.772, 0.812, 23.462], [4.522, 4.319, 21.881], [8.364, 6.065, 22.372], [3.485, 7.768, 18.308], [4.86, 7.82, 19.742], [4.522, 0.812, 21.876], [7.248, 4.314, 22.078], [7.433, 6.068, 18.454], [7.247, 0.813, 22.078], [3.406, 6.014, 20.231], [4.478, 6.072, 23.839], [0.695, 6.033, 20.041], [7.923, 9.587, 16.357], [5.776, 4.313, 23.466], [4.847, 0.818, 19.752], [7.246, 7.813, 22.08], [4.86, 4.315, 19.734], [1.995, 0.812, 22.074], [9.774, 0.813, 21.888], [9.734, 2.563, 23.843], [6.921, 9.563, 23.894], [1.993, 4.315, 22.068], [3.11, 9.561, 22.358], [4.479, 9.564, 23.831], [10.104, 0.84, 19.791], [2.175, 9.561, 18.528], [0.53, 0.811, 23.469], [9.774, 4.315, 21.889], [5.772, 7.812, 23.466], [0.998, 0.92, 18.223], [0.53, 4.312, 23.469], [8.645, 6.114, 20.137], [0.528, 7.81, 23.472], [0.686, 9.587, 19.971], [1.676, 6.058, 23.892], [8.653, 9.503, 20.232], [1.677, 2.565, 23.885], [6.254, 4.355, 18.07], [10.407, 7.84, 15.972], [7.501, 2.555, 18.435], [3.113, 6.063, 22.36], [8.362, 9.563, 22.37], [4.48, 2.564, 23.83], [10.056, 4.316, 19.744], [6.921, 2.563, 23.89], [8.824, 7.913, 18.146], [6.236, 0.771, 18.13], [8.364, 2.563, 22.368], [10.088, 7.823, 19.758], [3.111, 2.564, 22.356], [5.944, 9.592, 20.013], [8.735, 0.796, 18.365], [9.775, 7.81, 21.888], [1.013, 4.3, 18.17], [2.176, 6.073, 18.638], [7.431, 9.588, 18.575], [4.522, 7.811, 21.878], [1.047, 7.77, 18.299], [1.483, 8.54, 15.348], [4.787, 1.056, 16.319], [3.496, 0.876, 18.246], [2.488, 7.31, 15.294], [0.381, 2.442, 16.139], [8.19, 0.713, 15.422], [8.73, 4.302, 18.236], [8.648, 8.123, 14.172], [4.474, 3.052, 10.818], [7.138, 0.673, 14.246], [2.359, 2.342, 15.174], [8.704, 7.954, 15.984], [4.975, 3.917, 16.307], [7.9, 6.535, 16.265], [5.866, 9.797, 12.014], [6.315, 7.836, 18.244], [3.503, 4.329, 18.207], [3.52, 2.148, 13.953], [6.986, 1.485, 11.227]]}, "structure_after_r2SCAN": {"cell_angstrom": [10.5, 10.5, 29.0], "elements": "O O O O Si Si O Si Si Si Si O O Si O O O O Si O O O Si O O O Si Si O Si Si Si Si O O O O Si O O O Si O Si O O O O Si O O O O O O Si Si O Si O O O O O Si O O O O Si O O Hf O O O O O O O O O O O O O O Hf O Hf O Hf O O Hf O O O O O Hf Hf O Hf O O O O O Hf O Hf Hf Hf O Hf O Hf O Hf O O O O O O Hf Hf Hf O Hf O O O Hf Hf Hf O O O O Hf Hf O O V Ag O O Ag V O O Ag O O V Ag O O O O V O", "tags": "11100110101111110100100100100100010101110111101110000011010011101010010111211112112221122211221212112121222222211222121212121112221211212112111211111111111111111111", "positions_angstrom": [[1.225, 3.182, 10.519], [0.302, 6.577, 13.291], [0.937, 4.121, 12.957], [1.158, 9.436, 7.184], [10.282, 9.322, 7.99], [6.847, 5.504, 12.277], [10.266, 0.713, 14.534], [3.871, 9.848, 6.498], [0.619, 2.85, 12.018], [7.702, 5.45, 6.449], [4.339, 0.008, 9.3], [4.26, 6.772, 10.771], [1.231, 5.764, 10.918], [9.345, 7.202, 12.99], [4.021, 8.396, 12.755], [9.479, 2.63, 12.019], [6.388, 6.367, 6.25], [10.169, 10.194, 12.058], [8.786, 3.986, 8.842], [4.925, 8.612, 6.328], [10.218, 4.656, 9.062], [4.45, 1.598, 8.819], [5.206, 7.167, 7.011], [8.226, 9.795, 10.357], [5.641, 7.363, 8.576], [8.546, 9.056, 5.41], [4.16, 6.828, 12.407], [4.771, 2.083, 7.306], [7.656, 3.997, 5.715], [1.157, 4.643, 9.763], [1.164, 9.407, 5.572], [3.706, 4.853, 7.906], [9.131, 0.048, 5.813], [4.884, 4.895, 9.056], [3.899, 6.18, 6.97], [8.0, 3.522, 10.106], [9.299, 10.493, 7.442], [7.937, 2.828, 11.551], [3.725, 10.26, 10.773], [5.501, 6.084, 12.984], [9.624, 7.906, 7.529], [9.64, 9.259, 10.881], [2.861, 6.042, 12.921], [6.842, 10.453, 10.758], [5.938, 10.241, 9.411], [0.422, 7.996, 5.164], [1.646, 9.541, 13.703], [6.725, 5.952, 10.695], [5.435, 6.282, 9.781], [3.931, 3.467, 7.074], [6.352, 2.299, 7.174], [4.395, 0.877, 6.263], [0.125, 0.099, 5.106], [2.744, 9.601, 5.313], [4.133, 0.511, 13.311], [0.628, 0.196, 13.244], [9.46, 7.758, 5.894], [9.426, 7.788, 11.479], [7.792, 2.586, 6.52], [8.871, 6.288, 5.674], [7.031, 3.884, 12.392], [8.605, 2.404, 16.146], [8.173, 6.096, 12.952], [8.246, 1.367, 5.531], [4.439, 9.872, 12.246], [8.867, 2.793, 7.732], [1.318, 1.523, 12.602], [2.251, 5.004, 8.605], [7.91, 5.144, 8.055], [1.362, 5.626, 12.543], [3.472, 9.816, 8.086], [10.586, 9.323, 9.569], [3.062, 2.878, 18.475], [2.804, 9.907, 16.258], [2.643, 9.839, 23.736], [5.452, 2.742, 14.517], [3.64, 3.263, 12.555], [4.347, 2.849, 20.052], [6.858, 6.282, 19.81], [7.886, 6.34, 23.739], [4.337, 9.875, 20.023], [6.883, 2.846, 19.736], [2.958, 8.088, 21.919], [10.701, 9.843, 23.686], [10.697, 6.348, 23.694], [9.596, 2.833, 20.037], [1.64, 2.876, 19.916], [6.738, 1.091, 23.308], [5.488, 4.598, 21.726], [9.33, 6.344, 22.217], [4.366, 8.072, 18.142], [5.748, 8.09, 19.595], [5.488, 1.091, 21.721], [8.213, 4.593, 21.923], [8.312, 6.308, 18.36], [8.212, 1.092, 21.923], [4.332, 6.306, 20.053], [5.444, 6.351, 23.684], [1.627, 6.334, 19.885], [8.555, 9.782, 16.291], [6.742, 4.592, 23.311], [5.737, 1.085, 19.598], [8.212, 8.092, 21.926], [5.748, 4.577, 19.572], [2.961, 1.091, 21.919], [10.74, 1.092, 21.733], [10.7, 2.842, 23.688], [7.887, 9.842, 23.739], [2.958, 4.594, 21.914], [4.076, 9.84, 22.203], [5.445, 9.843, 23.676], [11.008, 1.109, 19.631], [3.073, 9.821, 18.354], [1.495, 1.09, 23.314], [10.739, 4.594, 21.734], [6.737, 8.092, 23.312], [1.89, 1.193, 18.078], [1.496, 4.591, 23.315], [9.589, 6.396, 19.993], [1.493, 8.089, 23.317], [1.616, 9.846, 19.79], [2.642, 6.337, 23.737], [9.602, 9.795, 20.072], [2.642, 2.844, 23.73], [7.124, 4.608, 17.911], [11.034, 8.034, 15.785], [8.39, 2.825, 18.316], [4.078, 6.342, 22.206], [9.328, 9.842, 22.215], [5.445, 2.843, 23.675], [10.985, 4.595, 19.594], [7.886, 2.842, 23.735], [9.666, 8.173, 17.987], [7.115, 1.027, 18.002], [9.33, 2.842, 22.214], [11.001, 8.092, 19.582], [4.077, 2.844, 22.201], [6.852, 9.868, 19.91], [9.643, 1.063, 18.167], [10.74, 8.089, 21.733], [1.907, 4.59, 18.052], [3.072, 6.342, 18.464], [8.302, 9.856, 18.48], [5.487, 8.091, 21.723], [1.904, 8.03, 18.07], [2.131, 8.728, 15.273], [5.629, 1.164, 16.118], [4.378, 1.129, 18.07], [3.13, 7.49, 15.239], [0.948, 2.091, 16.16], [8.68, 0.888, 15.366], [9.603, 4.56, 18.13], [9.03, 8.285, 14.15], [4.544, 3.006, 10.697], [7.527, 0.852, 14.27], [2.843, 2.466, 15.107], [9.346, 8.129, 15.943], [6.068, 4.023, 16.092], [8.643, 6.657, 16.222], [6.036, 9.711, 11.934], [7.191, 8.103, 18.144], [4.39, 4.586, 18.057], [3.953, 2.272, 13.876], [7.094, 1.476, 11.278]]}, "run_times": ["melt and quench of 2 cells with the learned potential PET-MAD, 64 runs (164 atoms): 2,254 to 5,257 s each on 4 vCPUs (AMD EPYC, Intel Xeon).", "r²SCAN relaxation, 126 runs (164 atoms): 85 to 1,202 s each on 16 vCPUs (AMD EPYC, Intel Xeon).", "HSE06 single point, 4 runs (164 atoms): 884 to 1,703 s each on 16 vCPUs (Intel Xeon)."]}